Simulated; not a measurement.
{"formula": "Mn4GaAlC2", "space_group": "P-6m2", "property": "magnetocrystalline anisotropy and orbital moments", "method": {"name": "r²SCAN with spin–orbit coupling, in the projected form, by second variation, summed by tetrahedra", "program": "dft", "known_error": "On 20 ferromagnetic metals in our tests, given their measured structures and orders, it had the measured easy direction for 16 and the anisotropy constant within a factor of two for 10, but another order can reverse its sign. r²SCAN has no unique form for spins that can tilt. On 60 random magnets with small cells, in the DFT code but with smearing, older PAW data and coarser k-meshes, the spin–orbit part in its multicollinear form, which we trust less, differed from the projected form's by a median of 21%, and had the other sign for 6. In the projected form, second variation came within 10% of self-consistent runs for 56 of the 58 of those that had both."}, "notes": ["The anisotropy is for 0 K, and includes the dipolar energy. We haven't tested the orbital moments against measurements.", "The remaining notes are on the crystal's structure and ground state.", "r²SCAN can give a metal moments that are too large, or that the real one lacks, and can choose the wrong order."], "values": {"anisotropy_constant_MJ_per_m3": -0.59, "anisotropy_energy_meV_per_magnetic_atom": -0.084, "easy_plane_at_right_angles_to": "c", "direction_is_clear_of_the_k_point_error": true, "orbital_moments_μB": {"spins along c": {"Mn1": 0.017, "Mn2": 0.016}, "spins along a": {"Mn1": 0.026, "Mn2": 0.025}}}, "structure": {"cell": {"a": 2.866, "c": 12.692}, "sites": [["Mn", "2g", 0, 0, 0.3338], ["Mn", "2h", "1/3", "2/3", 0.1632], ["Ga", "1a", 0, 0, 0], ["Al", "1d", "1/3", "2/3", 0.5], ["C", "2i", "2/3", "1/3", 0.2488]], "relaxed_in": "r²SCAN", "starting_structure": "a calculated one, made by putting other elements into a structure from the Materials Project or the Crystallography Open Database and relaxing it with the learned potential PET-OMat"}, "ground_state": {"method": "r²SCAN", "program": "dft", "energy_above_hull_meV_per_atom": null, "magnetic_order": "antiferromagnetic"}, "notes_on_the_results": {"notes": ["In the calculated order, spins are parallel out to 3.96 Å, and opposed in all of the Mn2–Mn2 pairs at 4.14 Å and in all of the Mn1–Mn1 pairs at 4.22 Å. An element's sites are numbered as they come in the structure. The real crystal's pattern can be another.", "Spin–orbit coupling is added to the collinear state by second variation. In r²SCAN the spin moments within atomic spheres are Mn1 ±2.33, Mn2 ±2.41, C ±0.27 μB.", "The spins lie in the plane at right angles to c. Along c they cost 0.084 meV per magnetic atom more, so K = −0.59 MJ/m³, to within about 0.05 from the k-points and how they are summed.", "In meV per magnetic atom, the energy along a less that along c is made of +0.038 from spin–orbit coupling in second variation with smearing, −0.005 from removing the smearing and −0.116 from the dipolar fields between the atoms (without a sample's shape). Half the change in each element's spin–orbit energy is Mn +0.029, Ga +0.008, Al +0.001, C +0.000. That splits what two elements cause together equally between them, and would add up to the first part if second order were exact.", "Orbital moments are means over a site's atoms, projected on orthogonalised (Löwdin) atomic orbitals, in second variation, and positive where parallel to the atom's spin.", "The dipolar part is summed over the spin density of the run without spin–orbit coupling. It leaves out each atom's field on itself, taking an atom to be all the points that lie nearest to it. With touching spheres as the atoms, it would be −0.114 meV per magnetic atom, in place of −0.116.", "In its projected form, r²SCAN sees the spin density only along the direction that is being tested, so a tilt of the spins away from that direction has no exchange field.", "The finest k-mesh has 4,056 points. The directions' energies are summed on it by tetrahedra, which have no smearing but converge more slowly with the k-mesh. The density, the spin and orbital moments and the elements' shares have a Gaussian smearing of 0.1 eV. The PAW data and the cutoff, of 528 eV, are the defaults of the DFT code.", "The remaining notes are on the crystal's structure and ground state.", "The energy above the hull isn't given."]}, "run_times": {"this_property": ["r²SCAN single point (8 atoms, 507 k-points, spin-polarised): 36 s on 4 vCPUs (Intel Xeon).", "NumPy and SciPy, dipolar sum over the spin density: 6 s on 4 vCPUs (Intel Xeon).", "r²SCAN single point with force-theorem magnetic anisotropy, continued from the converged state (8 atoms, 507 k-points, 4,056-point k-mesh for the non-self-consistent bands, spin-polarised): 5.6 min on 4 vCPUs (Intel Xeon).", "Together these used 25 vCPU-minutes."]}}